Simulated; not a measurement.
{"material": "amorphous Al₇₃Si₂₇ oxide", "family": "amorphous high-κ oxides", "design": {"base": "Al", "second": "Si", "second_percent": 27, "third": null, "third_percent": 0, "fourth": null, "fourth_percent": 0, "nitrogen": 0}, "nominal_atomic_percent": {"Al": 27.7, "O": 62.05, "Si": 10.25}, "method": "One cell of this glass, which learned potentials quenched from the melt and DFT then relaxed. One cell's values scatter about the glass's. Springs kept the hot anions from pairing. So fast a quench leaves more disorder than a real glass has, and the composition may really crystallise or unmix. VASP then calculated the cells in r²SCAN+rVV10 at one k-point, without spin. A cell counts as relaxed if no force is over 0.15 eV/Å. A learned potential proposes how the ions follow a strain or a field, and directions in which it slides are pinned. That can leave one cell's modulus a fifth too high. The moduli are Voigt's averages, an upper bound. Neighbours are counted within 1.32 times the cation's usual distance to its three nearest anions, and their means are over the cations. The mean bond length averages each kind of bond's median. The formation energy is from the elements' crystals and molecules, whose runs had their own cutoff and k-meshes, with no correction. The electrons' responses are plain r²SCAN's. The spectrum is of independent electrons on a finer mesh, with the empty bands raised by HSE06's shift. Tauc's line is fitted where α is 30,000 to 200,000 per cm, and no gap is given where it ends well below the cells' lowest transitions. The index is at 633 nm, from ε∞ in a finite field, with that spectrum's dispersion.", "check_against_measurements": {"summary": "Against measurements on dense films and bulk glasses of oxides and oxynitrides, this method's mean error, and its root-mean-square error in a change, were: density 1% low and 5% (45 cases); Young's modulus 18% low and 21% (29 cases); index 1% high and 3% (34 cases); dielectric constant κ 3% low and 37% (76 cases); Tauc gap 13% low and 23% (31 cases, and 1 with no value). Over amorphous materials of all sorts, they were 1% high and 2% for 50 bond lengths, and 1% high and 13% for 53 coordination numbers. No formation energy or thermal conductivity was compared.", "properties": {"density": {"bar": "met", "least_change_taken_as_resolved": "12%"}, "Young's modulus": {"bar": "missed, with an error in a change of 21% (23% among films), against a bar of 11% and 64% for predicting no change", "least_change_taken_as_resolved": "26%"}, "refractive index": {"bar": "missed, with an error in a change of 4.1% among films, against a bar of 3.5% and 19% for predicting no change", "least_change_taken_as_resolved": "7%"}, "dielectric constant κ": {"bar": "missed, with an error in a change of 37% (45% among films), against a bar of 15% and 90% for predicting no change", "least_change_taken_as_resolved": "57%"}, "Tauc gap": {"bar": "missed, with an error in a change of 23%, against a bar of 9% and 39% for predicting no change", "least_change_taken_as_resolved": "26%"}, "mean bond length": {"bar": "missed, with an error in a change of 2.7% among films, against a bar of 2% and 22% for predicting no change", "least_change_taken_as_resolved": "4%"}, "mean coordination number": {"bar": "missed, with an error in a change of 13% (15% among films), against a bar of 10% and 69% for predicting no change", "least_change_taken_as_resolved": "17%"}}}, "atoms_in_the_cell": {"Al": 28, "O": 62, "Si": 10}, "density_g_per_cm3": 3.085, "youngs_modulus_gpa": 143.91, "mean_coordination": 4.553, "mean_bond_length_angstrom": 1.777, "formation_energy_ev_per_atom": -3.133, "static_dielectric_constant": 7.743, "refractive_index": 1.65, "tauc_gap_ev": 5.912, "bulk_modulus_gpa": 115.395, "shear_modulus_gpa": 55.686, "electronic_dielectric_constant": 2.688, "hse06_gap_between_levels_at_gamma_ev": 5.952, "failures": [], "structure_from_the_learned_potential": {"cubic_cell_side_angstrom": 10.334, "positions_angstrom": {"Al": [[7.636, 4.344, 9.21], [9.65, 5.851, 7.915], [6.56, 9.862, 8.033], [5.05, 5.885, 5.228], [10.024, 0.222, 4.566], [2.5, 2.952, 7.53], [5.04, 8.524, 0.094], [4.822, 4.902, 8.33], [9.695, 9.29, 8.565], [6.288, 2.391, 1.518], [1.624, 7.018, 1.398], [10.016, 3.267, 5.82], [7.618, 0.217, 10.271], [5.057, 2.864, 4.34], [1.063, 0.603, 7.229], [4.371, 10.261, 2.655], [4.237, 7.978, 7.298], [1.568, 4.301, 10.329], [9.125, 5.947, 0.738], [7.542, 7.831, 6.559], [9.703, 8.979, 1.516], [3.522, 4.344, 1.982], [8.22, 2.286, 3.954], [2.514, 9.44, 9.897], [7.73, 6.886, 3.402], [5.707, 2.173, 8.405], [1.099, 8.213, 6.682], [7.163, 4.447, 6.271]], "O": [[2.738, 0.081, 3.31], [2.721, 1.226, 6.984], [9.078, 9.475, 10.261], [10.084, 7.607, 7.762], [5.297, 2.339, 10.183], [9.146, 3.641, 8.386], [4.195, 3.219, 8.07], [10.184, 5.045, 6.26], [4.512, 1.376, 5.042], [5.252, 4.492, 1.712], [9.928, 0.815, 8.277], [3.039, 0.84, 9.872], [4.015, 8.605, 8.977], [8.195, 9.208, 7.555], [10.161, 7.225, 1.304], [7.187, 1.135, 8.788], [6.071, 5.244, 9.695], [5.255, 0.7, 7.413], [1.239, 9.585, 1.005], [0.527, 9.849, 5.945], [9.139, 6.001, 3.895], [2.457, 7.217, 7.41], [1.325, 9.48, 8.34], [8.246, 3.336, 5.463], [6.586, 3.756, 7.853], [7.547, 6.013, 1.631], [0.729, 7.315, 5.235], [1.118, 4.85, 4.114], [5.214, 7.065, 0.997], [4.552, 1.588, 1.945], [2.561, 3.994, 6.14], [3.454, 6.018, 4.609], [7.316, 0.981, 1.414], [2.079, 7.569, 10.103], [0.892, 5.568, 8.991], [0.629, 2.446, 7.041], [9.781, 2.029, 0.031], [2.217, 5.381, 1.38], [2.114, 7.888, 2.771], [5.81, 9.694, 3.462], [5.959, 8.45, 7.062], [9.096, 2.852, 2.587], [6.445, 9.297, 9.772], [8.09, 8.592, 2.482], [2.888, 3.163, 0.812], [5.611, 4.177, 5.419], [6.258, 6.431, 4.165], [8.215, 0.436, 4.205], [8.593, 5.877, 9.408], [3.608, 9.274, 6.194], [3.498, 3.67, 3.643], [10.102, 1.941, 4.672], [4.868, 6.174, 7.021], [7.861, 6.044, 6.818], [7.655, 3.508, 0.502], [0.138, 9.683, 3.099], [1.409, 3.021, 9.085], [3.989, 9.415, 1.147], [10.141, 4.437, 0.81], [3.342, 5.41, 9.205], [6.511, 2.625, 3.349], [7.793, 8.334, 4.857]], "Si": [[9.173, 3.096, 1.057], [6.025, 5.72, 0.948], [10.174, 2.395, 8.753], [0.091, 5.936, 4.832], [2.223, 6.519, 8.859], [2.622, 4.664, 4.715], [3.827, 1.856, 0.449], [1.733, 9.43, 2.589], [4.038, 0.489, 6.299], [7.352, 9.456, 3.714]]}}, "structure_relaxed_by_dft": {"cubic_cell_side_angstrom": 10.296, "positions_angstrom": {"Al": [[7.606, 4.337, 9.18], [9.614, 5.819, 7.89], [6.543, 9.826, 7.997], [5.016, 5.871, 5.196], [9.981, 0.214, 4.552], [2.49, 2.943, 7.513], [5.014, 8.503, 0.104], [4.806, 4.879, 8.299], [9.667, 9.25, 8.522], [6.274, 2.393, 1.514], [1.625, 6.998, 1.41], [9.995, 3.257, 5.79], [7.603, 0.219, 10.232], [5.043, 2.856, 4.312], [1.065, 0.599, 7.197], [4.345, 10.24, 2.664], [4.221, 7.946, 7.271], [1.569, 4.289, 10.295], [9.095, 5.926, 0.742], [7.518, 7.795, 6.538], [9.66, 8.944, 1.506], [3.505, 4.325, 1.983], [8.198, 2.275, 3.945], [2.497, 9.413, 9.856], [7.691, 6.857, 3.379], [5.692, 2.162, 8.377], [1.104, 8.178, 6.646], [7.136, 4.424, 6.249]], "O": [[2.713, 0.113, 3.313], [2.715, 1.226, 6.944], [9.048, 9.434, 10.214], [10.054, 7.574, 7.73], [5.29, 2.324, 10.148], [9.108, 3.644, 8.354], [4.179, 3.198, 8.049], [10.145, 5.03, 6.24], [4.513, 1.363, 5.007], [5.235, 4.46, 1.709], [9.886, 0.806, 8.234], [3.026, 0.844, 9.813], [3.998, 8.576, 8.946], [8.169, 9.174, 7.518], [10.13, 7.199, 1.307], [7.175, 1.134, 8.751], [6.042, 5.233, 9.659], [5.241, 0.695, 7.382], [1.228, 9.566, 0.997], [0.531, 9.802, 5.918], [9.101, 5.975, 3.861], [2.451, 7.187, 7.38], [1.327, 9.444, 8.307], [8.224, 3.317, 5.447], [6.555, 3.746, 7.827], [7.516, 5.991, 1.625], [0.738, 7.285, 5.198], [1.093, 4.795, 4.098], [5.174, 7.045, 1.01], [4.537, 1.593, 1.948], [2.553, 3.996, 6.137], [3.421, 5.996, 4.569], [7.297, 0.973, 1.417], [2.067, 7.547, 10.074], [0.885, 5.544, 8.962], [0.632, 2.439, 7.021], [9.74, 2.006, 0.023], [2.212, 5.365, 1.386], [2.123, 7.877, 2.772], [5.772, 9.654, 3.464], [5.936, 8.417, 7.033], [9.085, 2.832, 2.585], [6.423, 9.265, 9.739], [8.051, 8.556, 2.463], [2.873, 3.152, 0.81], [5.583, 4.164, 5.397], [6.213, 6.409, 4.122], [8.178, 0.436, 4.204], [8.558, 5.866, 9.38], [3.591, 9.231, 6.156], [3.48, 3.639, 3.637], [10.086, 1.926, 4.657], [4.84, 6.149, 6.991], [7.826, 6.018, 6.793], [7.626, 3.495, 0.506], [0.12, 9.642, 3.085], [1.406, 3.011, 9.058], [3.962, 9.401, 1.148], [10.109, 4.419, 0.804], [3.33, 5.38, 9.18], [6.503, 2.626, 3.336], [7.762, 8.29, 4.835]], "Si": [[9.147, 3.075, 1.057], [5.994, 5.703, 0.953], [10.134, 2.386, 8.71], [0.085, 5.91, 4.806], [2.215, 6.495, 8.83], [2.603, 4.635, 4.698], [3.814, 1.848, 0.444], [1.721, 9.416, 2.582], [4.026, 0.484, 6.265], [7.317, 9.421, 3.701]]}}, "run_times": ["melt and quench on the learned potential PET-MAD-S 1.6 (with VASP's single points, to correct its pressure), 6 runs (100 to 103 atoms): 4,038 to 7,303 s each on 4 vCPUs (AMD EPYC, Intel Xeon).", "r²SCAN+rVV10 relaxation in VASP, 6 runs (100 to 103 atoms): 165 to 391 s each on 16 vCPUs (AMD EPYC, Intel Xeon).", "r²SCAN response to a field in VASP, 4 runs (100 to 103 atoms): 762 to 1,053 s each on 16 vCPUs (AMD EPYC).", "r²SCAN response to a field in VASP (again, by damped steps, as the Born charges had missed their sum rule) (100 atoms): 676 s on 16 vCPUs (Intel Xeon).", "r²SCAN+rVV10 force constants in VASP, 4 runs (100 to 103 atoms): 346 to 678 s each on 16 vCPUs (AMD EPYC, Intel Xeon).", "r²SCAN+rVV10 elastic constants in VASP, 6 runs (100 to 103 atoms): 517 to 899 s each on 16 vCPUs (AMD EPYC, Intel Xeon).", "HSE06 levels in VASP, 4 runs (100 to 103 atoms): 101 to 207 s each on 16 vCPUs (AMD EPYC, Intel Xeon).", "r²SCAN optical spectrum in VASP, 4 runs (100 to 103 atoms): 263 to 502 s each on 16 vCPUs (AMD EPYC, Intel Xeon)."]}